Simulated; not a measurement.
{"formula": "Sc2ZrAg", "space_group": "P4/mmm", "property": "electric field gradients and quadrupole couplings", "method": {"name": "r²SCAN", "program": "dft", "known_error": "In our tests on 74 crystals, 83 quadrupole couplings of various elements lay typically 10% from the measured ones, and within 25% four times in five, though small ones can be far off."}, "notes": ["The gradients are for atoms at rest. Vzz is the tensor's principal value of largest size. A coupling is the size of eQVzz/h, for the isotope's tabulated quadrupole moment Q (Stone, IAEA, INDC(NDS)-0833, 2021)."], "caution": "Some of these results are doubtful; see the notes after them.", "structure": {"cell": {"a": 3.243, "c": 8.317}, "sites": [["Sc", "2g", 0, 0, 0.2697], ["Zr", "1c", 0.5, 0.5, 0], ["Ag", "1d", 0.5, 0.5, 0.5]], "relaxed_in": "r²SCAN", "starting_structure": "a calculated one from the Alexandria database"}, "values": {"sites": {"Sc": {"Vzz_1e21_V_per_m2": -0.46, "asymmetry": 0.0, "Vzz_axis": "along c", "isotope": "45Sc", "quadrupole_coupling_size_MHz": 2.44, "highest_NQR_line_MHz": 0.522}, "Zr": {"Vzz_1e21_V_per_m2": 1.12, "asymmetry": 0.0, "isotope": "91Zr", "quadrupole_coupling_size_MHz": 4.77, "highest_NQR_line_MHz": 1.43}, "Ag": {"Vzz_1e21_V_per_m2": -4.82, "asymmetry": 0.0}}}, "ground_state": {"method": "r²SCAN", "program": "dft", "energy_above_hull_meV_per_atom": 29, "magnetic_order": "none"}, "notes_on_the_results": {"notes": ["At Zr and Ag, a coarser mesh of k-points may change the gradient by up to a quarter, or by 0.04 × 10²¹ V/m² where it is small."]}, "run_times": {"this_property": ["r²SCAN single point with electric field gradients (4 atoms, 11,250 k-points): 14 s on 16 vCPUs (AMD EPYC).", "r²SCAN single point with electric field gradients (4 atoms, 4,536 k-points): 16 s on 4 vCPUs (AMD EPYC).", "Together these used 4.8 vCPU-minutes."]}}